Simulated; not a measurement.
{"formula": "Ba2PbO3", "space_group": "P-1", "property": "orbital make-up of the electronic states", "method": {"name": "r²SCAN, with Löwdin's projections of the states", "program": "our DFT code", "known_error": "In our tests on 61 crystals, our DFT code and VASP agreed within 0.05 eV on a centre and 1 point on a share nine times in ten, but another choice of orbitals often changes a share by 10 to 60% of itself, and typically moves a centre by 0.1 eV, or by 0.3 for an early metal's d and 0.7 for a metal's p."}, "notes": ["Our DFT code projects the states on free atoms' orbitals, made orthogonal by Löwdin's method, and our own script averages over energy, so counts and shares are approximate.", "A shell's centre is the mean energy of the middle 80% of its filled states, over all its element's atoms, and its marks are the means around their 10% and 90% points. Its count includes its share of the bonds, so a formally empty shell has one too.", "What a shell has below the lowest energy that is counted, as in the 2s bands of N, O and F, is left out, so its count can be short.", "Energies are from the valence-band top, and states are counted down to −12 eV, or −17 for Ba 5p and Pb 6s. A shell may have gaps between its marks, so its centre is a mean and needn't be a level. Weight in a distant band can pull a mark far out, and the centre too.", "The shares of the highest filled and the lowest empty state are means over any states that are degenerate with them. Those within 0.3 eV can differ, since a flatter band nearby can outweigh that state.", "The rest of the states lies in shells that aren't named, such as most elements' outer s, or in no orbital, as between the atoms. Most metals' empty p shells aren't projected on, so their neighbours' counts and shares take in part of that weight.", "The empty d shell of Ba is projected on for the shares, and not for the counts.", "The d shell of Ba is wide enough to take in part of the neighbours' states, so its weight in the filled states can be too high.", "These states are calculated without spin–orbit coupling, which would split Ba 5p and Pb 6p.", "The remaining notes are on the crystal's structure and ground state.", "The gap in r²SCAN is typically 20 to 30% too narrow, by our tests."], "structure": {"cell": {"a": 5.896, "b": 6.579, "c": 7.257, "alpha": 89.53, "beta": 106.11, "gamma": 95.79}, "sites": [["Ba", "2i", 0.104, 0.2623, 0.123], ["Ba", "2i", 0.195, 0.7877, 0.504], ["Pb", "2i", 0.4034, 0.2857, 0.7708], ["O", "2i", 0.1239, 0.4859, 0.7526], ["O", "2i", 0.1427, 0.0382, 0.8001], ["O", "2i", 0.3382, 0.2099, 0.4671]], "relaxed_in": "r²SCAN", "starting_structure": "a calculated one from the Alexandria database"}, "values": {"filled_shells": {"Ba 5p": {"electrons_per_atom": 5.9, "centre_eV": -11.11, "lower_mark_eV": -11.5, "upper_mark_eV": -10.4}, "Pb 6s": {"electrons_per_atom": 1.6, "centre_eV": -6.02, "lower_mark_eV": -6.8, "upper_mark_eV": -0.7}, "Pb 6p": {"electrons_per_atom": 1.4, "centre_eV": -1.9, "lower_mark_eV": -4.4, "upper_mark_eV": -0.3}, "O 2p": {"electrons_per_atom": 5.2, "centre_eV": -1.35, "lower_mark_eV": -3.1, "upper_mark_eV": -0.5}}, "shares_within_0.3_eV_of_the_valence_band_top_percent": {"O 2p": 71, "Pb 6p": 11, "Pb 6s": 8, "Ba 5d": 5, "the rest": 5}, "shares_within_0.3_eV_of_the_conduction_band_bottom_percent": {"Pb 6p": 32, "Ba 5d": 29, "O 2p": 14, "the rest": 25}, "shares_of_the_highest_filled_state_percent": {"O 2p": 72, "Pb 6p": 11, "Pb 6s": 10, "Ba 5d": 3, "the rest": 4}, "shares_of_the_lowest_empty_state_percent": {"Pb 6p": 32, "Ba 5d": 26, "O 2p": 14, "the rest": 27}}, "ground_state": {"method": "r²SCAN", "program": "our DFT code", "energy_above_hull_meV_per_atom": 42, "magnetic_order": "none"}, "notes_on_the_results": {"notes": ["The highest energy at which Ba 5p holds most of the states is −10.57 eV, and the next band begins 3.75 eV above that."]}, "run_times": {"this_property": ["Our DFT code, r²SCAN single point with density of states, 2 runs (12 atoms, 80 k-points, 720-point k-mesh for the density of states): 39 to 69 s each on 16 vCPUs.", "Of these, the runs added for the analysis of the shells (methods run: r²SCAN) used 18 vCPU-minutes.", "Of these, the runs added for the analysis of the band edges (methods run: r²SCAN) used 10 vCPU-minutes.", "A calculation may also rest on runs that weren't added for it."]}}